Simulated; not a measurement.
{"formula": "Tl2S", "space_group": "R3", "property": "the band gap in LAK, TASK, mTASK or HLE17, semilocal stand-ins for a hybrid", "method": {"name": "a meta-GGA made for gaps, starting from the crystal as relaxed in r²SCAN+rVV10", "program": "VASP 6.6.1", "settings": {"functional": "LAK"}, "run_in": "LAK", "in_general": "Each meta-GGA is self-consistent on the ground state's structure and magnetic order, without spin–orbit coupling. Against measured gaps, our mean signed errors for s–p semiconductors and for insulators over 4.5 eV were: TASK +0.1 and −0.5 eV, mTASK +0.4 and +0.5, LAK −0.2 and −2.4, HLE17 −0.3 and −1.7, and r²SCAN −0.6 and −2.5. All were low for oxides with empty d shells, and TASK averaged −0.7 in oxides and fluorides. VASP gives the levels, and our own scripts find the band edges. Any check in GPAW calls Libxc through a wrapper of our own for LAK and HLE17, and makes some of its PAW files afresh."}, "values": {"band_gap_in_LAK_in_eV": 1.4, "excess_of_the_least_direct_gap_over_the_band_gap_in_LAK_in_eV": 0.15}, "structure": {"cell": {"a": 12.185, "c": 18.175}, "sites": [["Tl", "9b", 0.0758, 0.8754, 0], ["Tl", "9b", 0.0918, 0.5611, 0.9788], ["Tl", "9b", 0.0926, 0.5666, 0.3093], ["Tl", "9b", 0.197, 0.4231, 0.8488], ["Tl", "9b", 0.202, 0.0775, 0.8268], ["Tl", "9b", 0.2041, 0.0809, 0.4933], ["S", "3a", 0, 0, 0.1147], ["S", "3a", 0, 0, 0.3818], ["S", "3a", 0, 0, 0.7142], ["S", "9b", 0.0021, 0.6601, 0.1021], ["S", "9b", 0.0074, 0.3413, 0.7239]], "relaxed_in": "r²SCAN+rVV10", "starting_structure": "a measured one from the Crystallography Open Database"}, "notes_on_the_results": {"notes": ["Band gap in LAK, by VASP, on the structure that r²SCAN+rVV10 gave: 1.40 eV, indirect, from Γ to the zone-boundary point k = (0, 0.5, 1). The least direct gap is 1.55 eV, at a point near k = (0.12, 0.16, 0.37). Here k is in the reciprocal axes of the conventional cell.", "Band gap in r²SCAN+rVV10 itself, by our DFT code in the ground state: 1.16 eV, indirect, from Γ to a point near k = (0.15, 0.26, 0.78)."]}, "run_times": {"this_calculation": ["VASP, LAK ground state and band-edge search (27 atoms, 3×3×3 k-mesh): 62 min on 16 vCPUs (Intel Xeon)."]}}